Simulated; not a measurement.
{"formula": "CaGe2O5", "space_group": "Pbam", "property": "point defect", "of": {"defect": "Li on Ca's site"}, "method": {"name": "DD-RSH-CAM supercell at one k-point, with the atoms held where r²SCAN left them after a search in PBEsol, and corrected for its size", "program": "VASP 6.6.1, with our DFT code for the band gap and the permittivities, and pydefect 0.10.1 for the correction", "known_error": "Four deep acceptors' levels were 0.4 to 1.2 eV deeper than measured."}, "notes": ["Charges from +1 to −1 were calculated, in a supercell of 128 atoms whose images lie 11.4 Å apart. There, at one mean-value k-point, away from Γ, VASP relaxed eight defect structures with PBEsol, and then, with r²SCAN, the best at each charge that the defect held. A relaxation stops, often at its first step in the second functional, once it is predicted to gain under 4 meV more in the first or 8 meV in the second, and that gain is counted. One that runs out of steps may have up to 50 meV left. The size correction (after Kumagai and Oba) uses a static permittivity of 9.2 to 10.8 by axis.", "VASP then ran DD-RSH-CAM on four of the defect's structures and on the perfect cell, with the atoms held. Those are the states that were stable in r²SCAN or might become so, and the hybrid hasn't tested any other charge. The valence-band top is the perfect cell's highest level, moved by r²SCAN's step from its k-point to the true top, and the gap of 6.4 eV is DD-RSH-CAM's by our DFT code. DD-RSH-CAM's share of exact exchange falls from 100% at short range to 27% at long range, which is the inverse of the crystal's electronic permittivity, and is half way between at 0.3 Å.", "This Li has no valence electron left to give once the defect's charge is −1, so at +1 the further holes are on the host's atoms, some of which may have formed a new bond. Only the nearest neighbours are listed, so longer bonds may be left out.", "The remaining notes are on the crystal's structure and ground state.", "The measured crystal that matches it was made under high pressure, and may be only metastable at normal pressure.", "The gap in r²SCAN is typically 20 to 30% too narrow, by our tests."], "caution": "Some of these results are doubtful; see the notes after them.", "values": {"host_band_gap_eV": 6.44, "stable_charges": [1, 0, -1], "further_charges_may_be_stable": true, "transition_levels": [{"charges": "+1/0", "above_valence_band_eV": 0.88, "below_conduction_band_eV": 5.56}, {"charges": "0/-1", "above_valence_band_eV": 2.46, "below_conduction_band_eV": 3.97}]}, "structure": {"cell": {"a": 7.314, "b": 8.294, "c": 5.722}, "sites": [["Ca", "4g", 0.1352, 0.3337, 0], ["Ge", "4e", 0, 0, 0.2466], ["Ge", "4h", 0.1086, 0.6458, 0.5], ["O", "4f", 0, 0.5, 0.2918], ["O", "4g", 0.1573, 0.0552, 0], ["O", "4h", 0.1567, 0.0719, 0.5], ["O", "8i", 0.1057, 0.7926, 0.2602]], "relaxed_in": "r²SCAN", "starting_structure": "a measured one from the Crystallography Open Database"}, "ground_state": {"method": "r²SCAN", "program": "our DFT code", "energy_above_hull_meV_per_atom": 0, "magnetic_order": "none"}, "notes_on_the_results": {"notes": ["As the Fermi level rises through the gap, the defect's charge goes from +1 to 0, then −1. (+1/0) lies 0.88 eV above the valence-band top and 5.56 eV below the conduction-band bottom. (0/−1) lies 2.46 eV above the valence-band top and 3.97 eV below the conduction-band bottom.", "Counting from the valence-band top, the study from r²SCAN's energies, in HSE06's gap of 4.9 eV, has (0/−1) at 1.65 eV. That puts (0/−1) 3.23 eV below HSE06's conduction-band bottom. That study's energy at a charge of 0 isn't plain r²SCAN's, whose self-interaction tends to spread a carrier. The trapped hole's energy is taken from its orbital, as calculated in the same structure without that carrier.", "At a charge of −1, it has 6 O at 2.13 to 2.52 Å, where Ca had 8 O at 2.32 to 2.53 Å (of which 2 O are now 3.02 Å away), and lies 0.4 Å off the site. At a charge of 0, with one unpaired electron and 81% of the atoms' spin on one O, it has 6 O at 2.06 to 2.58 Å, where Ca had 8 O at 2.32 to 2.53 Å (of which 2 O are now 3.05 to 3.18 Å away), and lies 0.5 Å off the site. At a charge of +1, it has 6 O at 1.98 to 2.27 Å, where Ca had 8 O at 2.32 to 2.53 Å (of which 2 O are now 2.58 to 3.26 Å away), and lies 0.5 Å off the site, and one O atom has moved 0.9 Å towards the defect's site.", "At a charge of +1, DD-RSH-CAM leaves a force of 1.7 eV/Å, net of any in the perfect cell, on an atom, so that state might gain up to some tenths of an eV by relaxing. With self-interaction taken out, the study in r²SCAN traps a hole 1.65 eV from the valence-band top, at a charge of 0. Methods can differ by half an eV or more on such a carrier, even on one structure.", "No starting structure put a second hole into the first one's distortion, so a state with two may lie lower than any here, which would deepen its level or add one.", "In the study in r²SCAN, the last hole at a charge of +1 is bound hardly more deeply, if at all, than one that traps itself in the perfect crystal, which gains 0.86 eV with its self-interaction avoided. So it may belong or pass to the host, and that charge may not be stable. In our tests on nine oxides of Zn, Cd or main-group metals, DD-RSH-CAM's gap was always wider than the measured one, by 0.7 eV on average. So this gap may be too wide, and levels may lie nearer one edge or both than is given."]}, "run_times": {"this_property": ["Our DFT code, r²SCAN DFPT permittivity and Born charges with their ground state (32 atoms, 24 k-points, further k-points of its own for the field's response): 35 s on 16 vCPUs (AMD EPYC).", "Our DFT code, RPA@r²SCAN dielectric matrix at one q-point with its ground state (32 atoms, 2 k-points, 1,448 empty bands, 150 eV screening cutoff): 47 s on 16 vCPUs (AMD EPYC).", "Our DFT code, DD-RSH-CAM single point (32 atoms, 16 k-points): 86 s on 16 vCPUs (AMD EPYC).", "Our DFT code, DD-RSH-CAM's screened stand-in single point with band energies (32 atoms, 16 k-points, bands at 1 k-point): 89 s on 16 vCPUs (AMD EPYC).", "Our DFT code, r²SCAN single point (32 atoms, 24 k-points): 15 s on 4 vCPUs (AMD EPYC).", "Our DFT code, HSE06 single point with band energies (32 atoms, 16 k-points, bands at 1 k-point): 75 s on 16 vCPUs (AMD EPYC).", "Our DFT code, r²SCAN single point with band energies (32 atoms, 60 k-points, bands at 4 k-points): 20 s on 4 vCPUs (AMD EPYC).", "Our DFT code, r²SCAN DFPT Γ-point phonons, permittivity and Born charges with their ground state (32 atoms, 24 k-points, further k-points of its own for the field's response): 90 s on 16 vCPUs (AMD EPYC).", "pydefect, finite-size charge corrections, 19 runs: 2 to 4 s each on 4 vCPUs, summing to 48 s.", "Its runs, timed or not, include those on the perfect crystal, and the semilocal search for the defect's structures."]}}